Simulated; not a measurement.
{"formula": "Hf2MnPt", "space_group": "P4/mmm", "property": "Bader charges", "method": {"name": "r²SCAN, with Bader's analysis of the density", "program": "our DFT code", "known_error": "In our tests on over 100 crystals, our DFT code's and VASP's mean charges of an element differed by 0.01 e in the median, and by about 0.3 e at most, in perchlorates, where our DFT code's match a calculation with all the electrons."}, "notes": ["A Bader charge is not an oxidation state: in a salt it's usually smaller, and in an alloy it also counts how the atoms share the space.", "Our own script averages the atoms' charges, and gives any maximum of the density on a bond between two like atoms of a non-metal or metalloid to those atoms.", "Electrons between the atoms, as in an electride, count as an atom's unless the density has a maximum there.", "The values leave out spin–orbit coupling."], "structure": {"cell": {"a": 3.261, "c": 6.327}, "sites": [["Hf", "2g", 0, 0, 0.2375], ["Mn", "1c", 0.5, 0.5, 0], ["Pt", "1d", 0.5, 0.5, 0.5]], "relaxed_in": "r²SCAN", "starting_structure": "a calculated one from the Alexandria database"}, "values": {"mean_charges_e": {"Hf": 1.46, "Mn": -1.07, "Pt": -1.84}, "mean_basin_volumes_Å3": {"Hf": 13.6, "Mn": 17.1, "Pt": 23.1}}, "ground_state": {"method": "r²SCAN", "program": "our DFT code", "energy_above_hull_meV_per_atom": 94, "magnetic_order": "none"}, "run_times": {"this_property": ["Our DFT code, r²SCAN single point with Bader charges (4 atoms, 3,150 k-points): 23 s on 4 vCPUs (AMD EPYC)."]}}